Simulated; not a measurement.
{"formula": "PtHg2", "space_group": "P4/mmm", "property": "sound speeds, the Debye temperature, and rough estimates of the thermal conductivity", "method": {"name": "Christoffel's equation for sound, starting from the crystal as relaxed in LDA", "program": "dft", "run_in": "LDA", "by_quantity": ["Debye temperature, longitudinal speed of sound, transverse speed of sound: LDA, from the elastic constants"], "in_general": "The elastic constants, from strained cells in the ground state's own method, give the speeds and the Debye temperature. Cahill's model gives the conductivity of a glass, and Slack's formula a rough one for the crystal, with no scattering calculated and the anharmonicity guessed from Poisson's ratio. In our test on 51 measured crystals, with r²SCAN's elastic constants, Slack's was typically off by a factor of 2.6, either way. The ground state's own program gives the stresses. Our own scripts fit the elastic constants to them, and apply the published formulas."}, "values": {"longitudinal_sound_speed_of_a_polycrystal_in_km/s": 3.26, "shear_sound_speed_of_a_polycrystal_in_km/s": 1.46, "Debye_mean_of_the_sound_speeds_in_km/s": 1.61, "highest_sound_speed_in_any_direction_in_km/s": 3.91, "lowest_sound_speed_in_any_direction_in_km/s": 0.75, "acoustic_impedance_of_a_polycrystal_in_MRayl": 51.0, "Debye_temperature_from_the_elastic_constants_in_K": 174, "least_lattice_thermal_conductivity_at_300_K_by_Cahill's_model_in_W/(m_K)": 0.44, "lattice_thermal_conductivity_at_300_K_by_Slack's_formula_in_W/(m_K)": null}, "structure": {"cell": {"a": 4.671, "c": 2.907}, "sites": [["Pt", "1a", 0, 0, 0], ["Hg", "2e", 0, 0.5, 0.5]], "relaxed_in": "LDA", "starting_structure": "a measured one from the Crystallography Open Database"}, "notes_on_the_results": {"notes": ["Sound, from the elastic constants by the DFT code's LDA: in a polycrystal 3.26 km/s lengthwise and 1.46 in shear, from a bulk modulus of 122 GPa, a shear modulus of 33.4 GPa and a density of 15.61 g/cm³. Its acoustic impedance is 51.0 MRayl.", "The three waves' speeds in km/s are 3.48, 1.62 and 0.75 along a; 3.91, 1.62 and 1.62 along c. Over all directions they range from 0.75 to 3.91.", "Debye temperature: 174 K, from a mean speed of 1.61 km/s, which is over the single crystal's directions and weights the slowest waves most.", "Cahill's model gives 0.44 W/(m K) at 300 K for the conductivity that its lattice would have as a glass, which is roughly the least that it could have.", "In LDA it is a metal, whose electrons carry and scatter heat, so Slack's estimate is left out."]}, "run_times": {"this_calculation": ["LDA relaxation in a fixed cell for the elastic constants, 4 runs (3 atoms, 6,400 k-points, 1 step): 6 to 12 s each on 16 vCPUs, summing to 37 s."]}}